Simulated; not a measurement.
{"formula": "MnCu4Al", "space_group": "Cmmm", "property": "orbital make-up of the electronic states", "method": {"name": "r²SCAN, with Löwdin's projections of the states", "program": "our DFT code", "known_error": "In our tests on 61 crystals, our DFT code and VASP agreed within 0.05 eV on a centre and 1 point on a share nine times in ten, but another choice of orbitals often changes a share by 10 to 60% of itself, and typically moves a centre by 0.1 eV, or by 0.3 for an early metal's d and 0.7 for a metal's p."}, "notes": ["Our DFT code projects the states on free atoms' orbitals, made orthogonal by Löwdin's method, and our own script averages over energy, so counts and shares are approximate.", "A shell's centre is the mean energy of the middle 80% of its filled states, over all its element's atoms, and its marks are the means around their 10% and 90% points. Its count includes its share of the bonds, so a formally empty shell has one too.", "Energies are from the Fermi level, and states are counted down to −12 eV, or −17 for Al 3p. A shell may have gaps between its marks, so its centre is a mean and needn't be a level. Weight in a distant band can pull a mark far out, and the centre too.", "Densities of states are of both spins, and are converged to about 5%, except beside narrow peaks and in dips. Those at the Fermi level are averaged over about 0.1 eV, so beside a steep edge they take in its tail.", "The rest of the states lies in shells that aren't named, such as most elements' outer s, or in no orbital, as between the atoms. Most metals' empty p shells aren't projected on, so their neighbours' counts and shares take in part of that weight.", "The remaining notes are on the crystal's structure and ground state.", "r²SCAN can give a metal moments that are too large, or that the real one lacks, and can choose the wrong order."], "values": {"filled_shells": {"Mn 3d": {"electrons_per_atom": 5.6, "centre_eV": -3.02, "lower_mark_eV": -5.0, "upper_mark_eV": -1.1}, "Cu 3d": {"electrons_per_atom": 9.7, "centre_eV": -3.39, "lower_mark_eV": -4.7, "upper_mark_eV": -2.3}, "Al 3p": {"electrons_per_atom": 2.9, "centre_eV": -3.88, "lower_mark_eV": -7.0, "upper_mark_eV": -0.7}}, "states_at_the_fermi_level_per_eV_per_atom": 0.26, "mean_states_per_eV_per_atom_in_ranges_from_the_fermi_level": {"−1.5 to 0 eV": 0.4, "−0.3 to 0 eV": 0.3, "0 to 0.3 eV": 0.23, "0 to 1.5 eV": 0.29}, "shares_at_the_fermi_level_percent": {"Al 3p": 23, "Mn 3d": 20, "Cu 3d": 19, "the rest": 39}, "states_at_the_fermi_level_per_eV_per_atom_of_its_element": {"Mn 3d": 0.31, "Cu 3d": 0.073, "Al 3p": 0.35}}, "structure": {"cell": {"a": 4.251, "b": 8.22, "c": 4.248}, "sites": [["Mn", "2a", 0, 0, 0], ["Cu", "4i", 0, 0.3314, 0], ["Cu", "4j", 0, 0.1709, 0.5], ["Al", "2c", 0.5, 0, 0.5]], "relaxed_in": "r²SCAN", "starting_structure": "a calculated one from the Alexandria database"}, "ground_state": {"method": "r²SCAN", "program": "our DFT code", "energy_above_hull_meV_per_atom": 14, "magnetic_order": "ferromagnetic"}, "notes_on_the_results": {"notes": ["Within 1.5 eV of the Fermi level the density of states, per eV and atom and averaged over about 0.1 eV, is highest (0.58) at the upper end of that range. Within 1.5 eV of the Fermi level it is lowest (0.20) at +0.55 eV."]}, "run_times": {"this_property": ["Our DFT code, r²SCAN single point with density of states (6 atoms, 900 k-points, 4,624-point k-mesh for the density of states, spin-polarised): 40 s on 16 vCPUs (AMD EPYC)."]}}